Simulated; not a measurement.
{"formula": "Sr2CuSi", "space_group": "Amm2", "property": "magnetic ground state among collinear orders", "method": {"name": "r²SCAN", "program": "dft", "known_error": "On metals with no moment on V to Ni or in an f shell in our tests, it told rightly whether a magnet has a net moment or is an antiferromagnet in 4 of 7, gave moments to 7 of 18 that have no magnetic order, and made weak magnets' moments several times too large. Its competing phases and elements may have used any of our builds. Put on one zero, their energies agreed within 0.13 meV per atom in nine of ten, but about one magnetic run in fifty ended in another state."}, "notes": ["The moments are spins alone, and a site's is that within a sphere whose radius is about 0.4 of its atom's shortest bond.", "A label such as Sr1 counts that element's sites, in the structure's order."], "caution": "Some of these results are doubtful; see the notes after them.", "values": {"magnetic_order": "antiferromagnetic", "kind_of_order_is_decided_in_this_method": true, "net_moment_μB_per_formula_unit": 0.0, "site_moments_μB": {"Sr1": [0.03, -0.03], "Cu": [0.01, -0.01]}, "list_of_orders": [{"order": "spins opposed in none of the Sr2–Sr2 pairs at 4.87 Å and all at 5.80 Å", "energy_meV_per_magnetic_atom": -12.1}, {"order": "the ground state's order (spins opposed in all of the Sr1–Sr1 pairs at 4.40 Å)", "energy_meV_per_magnetic_atom": -8.6}, {"order": "spins opposed in all of the Cu–Sr1 pairs at 3.11 Å and all of the Sr1–Sr1 pairs at 4.40 Å", "energy_meV_per_magnetic_atom": -5.3}, {"order": "parallel spins", "energy_meV_per_magnetic_atom": 0}]}, "structure": {"cell": {"a": 4.398, "b": 4.871, "c": 10.52}, "sites": [["Sr", "2a", 0, 0, 0], ["Sr", "2b", 0.5, 0, 0.2924], ["Cu", "2a", 0, 0, 0.6831], ["Si", "2b", 0.5, 0, 0.6024]], "relaxed_in": "r²SCAN", "starting_structure": "a calculated one from the Alexandria database"}, "ground_state": {"method": "r²SCAN", "program": "dft", "energy_above_hull_meV_per_atom": 54}, "notes_on_the_results": {"notes": ["By their coarse meshes of k-points, the list's energies can be several meV off.", "Another structure of this formula, one from Alexandria in space group R3m, lies 50 meV per atom below the crystal.", "Spins are opposed in all of the Sr1–Sr1 pairs at 4.40 Å and in none at 4.87 Å. Each spin is spread over several atoms or lies between them. The spin density's absolute value adds up to 0.43 μB per formula unit, and the moments within atomic spheres, without their signs, to 0.03. The state that counts as parallel spins has a net moment of 0.43 μB per formula unit. DFT often gives a metal weak moments that the real one lacks, so this one's may not be real.", "This is the lowest state found from 17 collinear starts. The list's distances and energies, per magnetic atom, are from rougher runs with fewer k-points, on the structure relaxed from parallel spins. With the full k-points, and relaxed only where that promised a gain, this state lies 8.6 meV per magnetic atom below parallel spins. Relaxing this order promised next to no gain, so its structure is the one to which the parallel start relaxed. Most of the moment lies outside the spheres of the atoms that count as magnetic, so these energies aren't couplings between those atoms' spins. The list leaves out the starts that lost their opposed spins, or that were compared only on other k-points, and some higher states. With the full k-points, the start that is lowest in the list ends 2.4 meV per magnetic atom above this order, before either is relaxed. The atoms that count as magnetic here are half of the Sr.", "Another opposed order of its spins, which wasn't relaxed, may lie as low, and would have somewhat different moments and bands."]}}